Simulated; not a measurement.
{"formula": "Cu2U3Se7", "space_group": "P6_3", "property": "orbital make-up of the electronic states", "method": {"name": "r²SCAN, with Löwdin's projections of the states", "program": "our DFT code", "known_error": "In our tests on 61 crystals, our DFT code and VASP agreed within 0.05 eV on a centre and 1 point on a share nine times in ten, but another choice of orbitals often changes a share by 10 to 60% of itself, and typically moves a centre by 0.1 eV, or by 0.3 for an early metal's d and 0.7 for a metal's p."}, "notes": ["Our DFT code projects the states on free atoms' orbitals, made orthogonal by Löwdin's method, and our own script averages over energy, so counts and shares are approximate.", "A shell's centre is the mean energy of the middle 80% of its filled states, over all its element's atoms, and its marks are the means around their 10% and 90% points. Its count includes its share of the bonds, so a formally empty shell has one too.", "Energies are from the valence-band top, and states are counted down to −12 eV, or −17 for U 6d and Se 4p. A shell may have gaps between its marks, so its centre is a mean and needn't be a level. Weight in a distant band can pull a mark far out, and the centre too.", "In reality the 5f states of U are much changed by spin–orbit coupling and by correlation, which are left out, so their figures are only a rough guide.", "The shares of the highest filled and the lowest empty state are means over any states that are degenerate with them. Those within 0.3 eV can differ, since a flatter band nearby can outweigh that state.", "The rest of the states lies in shells that aren't named, such as most elements' outer s, or in no orbital, as between the atoms. Most metals' empty p shells aren't projected on, so their neighbours' counts and shares take in part of that weight.", "The d shell of U is wide enough to take in part of the neighbours' states, so its weight in the filled states can be too high.", "These states are calculated without spin–orbit coupling, which would split Se 4p, and could mix or swap the make-up of the band edges.", "The remaining notes are on the crystal's structure and ground state.", "A partly filled 5f shell has several states in r²SCAN, and a calculation can end in one that is up to 0.1 eV per atom above the lowest, with another gap and another ranking of the magnetic orders.", "The ground state's moments on uranium are the spins alone, without the orbital moments that spin–orbit coupling brings. The real moments on uranium, and their order, may be quite different, or they may vanish.", "r²SCAN puts the filled 5f levels of uranium too high and the empty ones too low, so the real gap may be much wider than r²SCAN's.", "The ground state's band edges weren't searched for again with spin–orbit coupling, so its gap with that may be too wide. The ground state's two gaps alone don't show whether spin–orbit coupling has inverted the bands.", "r²SCAN can choose the wrong magnetic order, or give one to a crystal that really has none."], "structure": {"cell": {"a": 10.204, "c": 6.027}, "sites": [["Cu", "2a", 0, 0, 0], ["Cu", "2b", "1/3", "2/3", 0.1625], ["U", "6c", 0.1528, 0.3792, 0.5385], ["Se", "2b", "1/3", "2/3", 0.7636], ["Se", "6c", 0.0816, 0.5663, 0.2912], ["Se", "6c", 0.1094, 0.2609, 0.0167]], "relaxed_in": "r²SCAN", "starting_structure": "a calculated one from the Materials Project"}, "values": {"filled_shells": {"Cu 3d": {"electrons_per_atom": 9.7, "centre_eV": -2.5, "lower_mark_eV": -3.9, "upper_mark_eV": -1.2}, "U 6d": {"electrons_per_atom": 2.3, "centre_eV": null, "lower_mark_eV": null, "upper_mark_eV": -1.4}, "U 5f": {"electrons_per_atom": 2.9, "centre_eV": -0.85, "lower_mark_eV": -2.6, "upper_mark_eV": -0.4}, "Se 4p": {"electrons_per_atom": 4.4, "centre_eV": -3.1, "lower_mark_eV": -5.0, "upper_mark_eV": -1.1}}, "shares_within_0.3_eV_of_the_valence_band_top_percent": {"U 5f": 54, "Se 4p": 32, "Cu 3d": 8, "U 6d": 4, "the rest": 2}, "shares_within_0.3_eV_of_the_conduction_band_bottom_percent": {"U 5f": 87, "Se 4p": 6, "U 6d": 4, "Cu 3d": 1, "the rest": 2}, "shares_of_the_highest_filled_state_percent": {"Se 4p": 65, "U 5f": 20, "Cu 3d": 11, "U 6d": 1, "the rest": 3}, "shares_of_the_lowest_empty_state_percent": {"U 5f": 89, "U 6d": 6, "Se 4p": 3, "Cu 3d": 1, "the rest": 1}, "other_spins_edge_below_the_valence_band_top_eV": 0.04, "other_spins_edge_above_the_conduction_band_bottom_eV": 0.79, "top_and_bottom_have_opposite_spins": true}, "ground_state": {"method": "r²SCAN", "program": "our DFT code", "energy_above_hull_meV_per_atom": 0, "magnetic_order": "ferromagnetic"}, "notes_on_the_results": {"notes": ["Part of U 6d lies far down, among the s bands, which pull its lower mark down to −13.0 eV, and can pull its centre too, which comes out at −4.51 eV, so neither is given as a value."]}, "run_times": {"this_property": ["Our DFT code, r²SCAN single point with density of states (24 atoms, 80 k-points, 441-point k-mesh for the density of states, spin-polarised): 9.3 min on 16 vCPUs (Intel Xeon)."]}}